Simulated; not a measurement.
{"material": "amorphous SiO₂/largely crystalline HfO₂ with an oxide layer of 50% Po and 50% Th", "family": "dipole layers between amorphous silica and largely crystalline hafnia", "design": {"dopant": "Th", "codopant": "Po", "share": 50}, "added_cations_1e14_per_cm2": {"Po": 3.63, "Th": 3.63}, "method": "Learned potentials made this structure. NEP89 quenched the two films, and PET-MAD relaxed them, and then, with every mass set to 25 u, melted the middle of the stack at 5000 K, held it at 3200 K for 4.5 ps, cooled it to 1400 K in 9 ps and then to 100 K, and relaxed it. r²SCAN at 500 eV (PAW, Γ point, dipole correction) then relaxed it for up to 12 steps, towards 0.12 eV/Å. Atoms tagged 0 stayed where the potentials put them, and those tagged 2 moved as one body. The undoped stacks' and crystalline oxides' values were calculated beforehand in the DFT code, with the same PAW files. A threshold shift is the vacuum step of a blank, which is the same stack with a layer of HfO₂, less this stack's.", "check_against_measurements": "This method missed its check: for six elements, differences between mean shifts were 0.32 V off, where 0.25 was allowed and predicting no change gives 0.44. That supports a large change's direction, and not its size. The other quantities are unchecked. No measured shift was compared for Po. No measured shift was compared for Th.", "limits": "There is no silicon channel, gate metal or fixed charge, and the layer was put at the interface by hand. The potentials have no explicit long-range electrostatics. PET-MAD's energies favour large dipoles more than r²SCAN's do, so it probably exaggerates differences between layers. The slab's free faces can set its gap. The melt's height is fixed by an assumed volume for each oxide, which the added thickness mostly repeats.", "note": "This is one small glass. Its step scatters from glass to glass by 0.6 to 1.2 V, depending on the layer, so only the mean of many is a prediction. A state's shares are as the DFT code divides it among the atoms, and another division would give other shares.", "zero_of_the_shifts": "The blank only adds HfO₂ to HfO₂, which should shift nothing, yet its vacuum step lies 0.26 ± 0.05 V from that of the stack with no layer, for an unknown cause. So the zero of these shifts is unsure by about that much, and those from the blank were mostly more negative than the measured ones.", "threshold_shift_of_all_cells_V": {"mean": -0.834, "standard_error": 0.07, "cells": 127, "mean_from_the_stack_with_no_layer": -0.569}, "r2SCAN": {"vacuum_step_hafnia_less_silica_eV": 0.249, "slab_gap_eV": 2.388, "highest_filled_state_shares": {"O": 0.95, "Si": 0.0, "Hf": 0.04, "Th": 0.01, "Po": 0.0}, "lowest_empty_state_shares": {"O": 0.45, "Si": 0.01, "Hf": 0.01, "Th": 0.03, "Po": 0.5}, "threshold_shift_V": -1.874, "largest_force_left_eV_per_angstrom": 0.059, "dopants": {"Po": {"effective_coordination_number": 3.46, "oxygen_bond_angstrom": 2.062, "share_of_its_oxygens_on_Si": 0.53, "share_of_its_oxygens_on_Hf": 0.33}, "Th": {"effective_coordination_number": 5.78, "oxygen_bond_angstrom": 2.356, "share_of_its_oxygens_on_Si": 0.45, "share_of_its_oxygens_on_Hf": 0.4}}, "Si_O_Si_bridges": 40, "oxygens_on_one_Si": 16, "O_O_bonds": 0}, "structure_from_the_learned_potentials": {"cell_angstrom": [10.5, 10.5, 30.0], "elements": "O Si O O O O O O O O O O O Si Si Si O O Si Si O O O O Si Si O Si Si O Si O Si O O O O Si O Si Si O O O Si O O O O O Si O O O O O O O Si O Si O Si O O Si Si Si Si O O O O Hf O O O Hf O O O Hf O O Hf O O Hf Hf O O Hf O O O O Hf O O O O Hf Hf O Hf O Hf Hf O Hf O O O Hf O O Hf O O Hf O O O Hf Hf O Hf O O O O Hf Hf O O Hf O O O O O Hf O O O Th O Th Po O O O O O Th O O O O Po Po Po Th O O O O O", "tags": "100110001110111100110010000011100110110001111101011010011110000111001100121121222111221122211111122121222221211212221121221121112212211221112221111111111111111111111111", "positions_angstrom": [[9.868, 0.998, 10.131], [8.002, 7.991, 6.181], [7.133, 3.147, 7.552], [7.778, 6.639, 9.62], [2.779, 5.911, 11.108], [8.863, 3.274, 5.644], [6.727, 7.056, 5.794], [1.797, 2.548, 8.631], [0.249, 6.553, 11.458], [8.357, 6.045, 15.247], [2.846, 8.285, 9.946], [3.029, 1.208, 6.717], [3.179, 0.449, 10.422], [8.395, 1.188, 10.811], [1.177, 2.926, 12.227], [5.132, 7.926, 13.488], [7.755, 9.486, 5.519], [6.931, 1.698, 5.295], [5.735, 5.07, 12.21], [3.826, 9.586, 9.847], [6.109, 5.636, 7.927], [7.339, 0.576, 7.655], [0.59, 3.08, 10.711], [2.779, 5.827, 8.532], [5.842, 5.8, 6.34], [6.678, 1.872, 8.422], [9.803, 2.257, 8.1], [6.895, 0.259, 6.097], [6.149, 10.064, 11.763], [4.259, 0.964, 18.402], [1.586, 5.989, 12.222], [10.271, 7.116, 8.312], [10.006, 3.238, 6.781], [0.188, 9.064, 12.523], [7.039, 4.748, 13.126], [5.298, 10.439, 6.099], [6.149, 4.901, 10.623], [9.209, 1.889, 13.58], [10.113, 4.796, 7.227], [2.876, 5.554, 6.933], [8.895, 7.682, 8.97], [7.248, 1.969, 9.911], [1.867, 4.577, 19.619], [7.664, 10.316, 11.239], [9.871, 7.925, 11.759], [1.043, 10.27, 16.259], [8.03, 8.326, 7.765], [4.921, 6.901, 9.722], [1.516, 6.285, 6.348], [6.312, 9.028, 12.994], [4.897, 0.588, 16.94], [4.183, 9.732, 8.264], [8.482, 2.098, 12.142], [0.881, 2.665, 6.132], [4.234, 6.1, 6.209], [9.372, 8.467, 10.295], [1.809, 6.819, 13.548], [3.627, 0.861, 15.915], [3.309, 6.722, 9.803], [3.01, 3.944, 6.739], [10.464, 6.344, 6.888], [6.355, 4.455, 5.524], [4.367, 0.51, 7.302], [1.256, 4.455, 12.74], [5.261, 9.402, 10.603], [6.278, 6.051, 9.464], [2.219, 2.569, 7.051], [7.271, 3.165, 5.939], [0.316, 2.17, 9.388], [5.45, 0.985, 12.252], [9.401, 7.14, 5.882], [5.075, 1.674, 8.205], [9.119, 7.126, 18.769], [9.167, 10.115, 24.277], [6.954, 5.486, 18.732], [5.826, 7.871, 19.041], [5.666, 8.652, 22.884], [9.087, 6.256, 20.62], [2.167, 0.875, 22.697], [2.168, 3.4, 22.885], [7.417, 0.909, 24.653], [7.792, 8.79, 18.715], [5.967, 1.814, 16.451], [8.092, 3.711, 17.428], [7.416, 7.533, 23.174], [3.915, 6.159, 24.645], [8.834, 3.143, 14.558], [3.72, 3.421, 19.185], [2.167, 10.117, 24.278], [3.918, 8.967, 24.705], [9.165, 0.869, 22.694], [7.534, 3.613, 19.56], [7.423, 2.057, 21.079], [10.42, 5.156, 17.402], [1.957, 2.208, 19.04], [7.524, 7.545, 21.0], [8.474, 5.744, 17.325], [3.917, 0.909, 24.649], [2.167, 8.65, 22.886], [1.782, 10.213, 18.739], [5.668, 6.126, 22.692], [2.364, 6.36, 20.44], [3.917, 2.284, 23.178], [9.167, 3.395, 22.889], [5.667, 4.868, 24.274], [7.414, 3.719, 24.704], [3.915, 7.536, 23.175], [2.07, 1.19, 17.234], [7.416, 8.967, 24.7], [5.486, 0.938, 20.429], [9.507, 4.429, 19.907], [0.418, 3.716, 24.704], [4.283, 5.274, 19.602], [5.668, 10.118, 24.277], [9.168, 8.646, 22.886], [0.414, 6.157, 24.654], [9.06, 0.764, 20.543], [2.665, 8.141, 16.319], [9.17, 6.119, 22.693], [2.288, 0.762, 20.536], [2.161, 6.124, 22.695], [3.917, 3.718, 24.703], [3.955, 10.24, 20.803], [0.328, 3.676, 18.604], [0.416, 7.53, 23.179], [2.614, 2.179, 12.361], [5.84, 6.347, 20.461], [7.297, 4.938, 21.062], [0.417, 8.966, 24.705], [7.416, 6.16, 24.645], [0.395, 1.533, 21.06], [2.166, 4.868, 24.277], [7.416, 2.282, 23.179], [0.467, 7.026, 21.005], [4.014, 7.24, 21.147], [0.417, 2.281, 23.178], [5.667, 3.401, 22.883], [7.011, 10.406, 19.727], [3.279, 3.238, 17.114], [5.68, 2.82, 19.338], [5.669, 0.875, 22.696], [9.167, 4.867, 24.277], [0.415, 0.907, 24.649], [9.105, 2.056, 18.987], [8.316, 9.995, 17.074], [1.652, 8.951, 14.245], [5.211, 5.08, 16.333], [4.902, 7.393, 17.096], [8.938, 5.242, 13.542], [0.299, 1.996, 13.215], [7.394, 7.564, 16.965], [5.722, 7.592, 14.944], [3.756, 8.719, 13.433], [5.495, 9.623, 16.856], [8.702, 1.685, 16.655], [0.401, 2.335, 16.942], [9.453, 9.581, 19.668], [10.191, 8.211, 15.336], [8.686, 7.351, 12.799], [4.227, 2.21, 11.154], [4.65, 3.342, 15.603], [1.108, 8.514, 17.678], [8.139, 8.632, 15.06], [2.522, 7.446, 18.797], [3.714, 2.294, 20.952], [4.706, 3.86, 12.554], [5.202, 6.561, 12.566], [8.814, 0.581, 14.442]]}, "structure_after_r2SCAN": {"cell_angstrom": [10.5, 10.5, 30.0], "elements": "O Si O O O O O O O O O O O Si Si Si O O Si Si O O O O Si Si O Si Si O Si O Si O O O O Si O Si Si O O O Si O O O O O Si O O O O O O O Si O Si O Si O O Si Si Si Si O O O O Hf O O O Hf O O O Hf O O Hf O O Hf Hf O O Hf O O O O Hf O O O O Hf Hf O Hf O Hf Hf O Hf O O O Hf O O Hf O O Hf O O O Hf Hf O Hf O O O O Hf Hf O O Hf O O O O O Hf O O O Th O Th Po O O O O O Th O O O O Po Po Po Th O O O O O", "tags": "100110001110111100110010000011100110110001111101011010011110000111001100121121222111221122211111122121222221211212221121221121112212211221112221111111111111111111111111", "positions_angstrom": [[9.867, 1.014, 10.127], [8.002, 7.991, 6.181], [7.133, 3.147, 7.552], [7.785, 6.636, 9.608], [2.797, 5.911, 11.104], [8.863, 3.274, 5.644], [6.727, 7.056, 5.794], [1.797, 2.548, 8.631], [0.272, 6.571, 11.444], [8.482, 6.142, 15.228], [2.858, 8.294, 9.942], [3.029, 1.208, 6.717], [3.199, 0.487, 10.394], [8.4, 1.222, 10.815], [1.209, 2.94, 12.209], [5.197, 7.925, 13.465], [7.755, 9.486, 5.519], [6.931, 1.698, 5.295], [5.796, 5.069, 12.198], [3.828, 9.608, 9.851], [6.109, 5.636, 7.927], [7.339, 0.576, 7.655], [0.612, 3.096, 10.695], [2.779, 5.827, 8.532], [5.842, 5.8, 6.34], [6.678, 1.872, 8.422], [9.803, 2.257, 8.1], [6.895, 0.259, 6.097], [6.155, 10.087, 11.754], [4.552, 1.053, 18.243], [1.602, 5.998, 12.22], [10.271, 7.116, 8.312], [10.006, 3.238, 6.781], [0.244, 9.097, 12.487], [7.101, 4.78, 13.119], [5.298, 10.439, 6.099], [6.174, 4.885, 10.598], [9.243, 1.964, 13.55], [10.113, 4.796, 7.227], [2.876, 5.554, 6.933], [8.895, 7.682, 8.97], [7.242, 1.99, 9.906], [2.108, 4.812, 19.565], [7.672, 10.352, 11.234], [9.91, 7.96, 11.752], [1.363, 10.42, 16.182], [8.03, 8.326, 7.765], [4.928, 6.9, 9.711], [1.516, 6.285, 6.348], [6.353, 9.045, 12.964], [5.168, 0.753, 16.767], [4.183, 9.732, 8.264], [8.492, 2.166, 12.119], [0.881, 2.665, 6.132], [4.234, 6.1, 6.209], [9.38, 8.477, 10.28], [1.815, 6.811, 13.552], [3.902, 1.157, 15.777], [3.317, 6.732, 9.807], [3.01, 3.944, 6.739], [10.464, 6.344, 6.888], [6.355, 4.455, 5.524], [4.367, 0.51, 7.302], [1.256, 4.464, 12.718], [5.281, 9.434, 10.575], [6.285, 6.05, 9.464], [2.219, 2.569, 7.051], [7.271, 3.165, 5.939], [0.318, 2.177, 9.39], [5.445, 1.0, 12.236], [9.401, 7.14, 5.882], [5.075, 1.674, 8.205], [9.386, 7.354, 18.696], [9.411, 10.396, 24.213], [7.197, 5.763, 18.736], [6.03, 8.15, 18.99], [5.911, 8.933, 22.82], [9.336, 6.493, 20.561], [2.411, 1.156, 22.633], [2.412, 3.681, 22.821], [7.662, 1.19, 24.589], [8.02, 8.995, 18.722], [6.275, 1.981, 16.363], [8.204, 3.922, 17.374], [7.66, 7.814, 23.11], [4.159, 6.44, 24.581], [8.961, 3.254, 14.504], [3.956, 3.702, 19.143], [2.411, 10.398, 24.214], [4.162, 9.248, 24.641], [9.409, 1.15, 22.63], [7.739, 3.865, 19.53], [7.656, 2.317, 21.01], [10.62, 5.284, 17.332], [2.256, 2.425, 18.961], [7.779, 7.816, 20.903], [8.685, 5.931, 17.303], [4.161, 1.19, 24.584], [2.411, 8.931, 22.822], [2.006, 10.44, 18.687], [5.912, 6.407, 22.628], [2.604, 6.601, 20.407], [4.161, 2.565, 23.114], [9.411, 3.676, 22.825], [5.911, 5.15, 24.21], [7.658, 4.0, 24.64], [4.16, 7.816, 23.111], [2.348, 1.379, 17.162], [7.66, 9.248, 24.636], [5.718, 1.178, 20.363], [9.723, 4.681, 19.808], [0.662, 3.997, 24.64], [4.518, 5.564, 19.52], [5.912, 10.399, 24.213], [9.413, 8.927, 22.822], [0.658, 6.438, 24.59], [9.292, 1.017, 20.499], [2.798, 8.216, 16.273], [9.414, 6.4, 22.629], [2.516, 1.015, 20.488], [2.405, 6.404, 22.631], [4.162, 4.0, 24.639], [4.188, 10.504, 20.73], [0.582, 3.857, 18.575], [0.66, 7.811, 23.115], [2.656, 2.222, 12.326], [6.075, 6.62, 20.43], [7.532, 5.186, 21.034], [0.662, 9.247, 24.641], [7.66, 6.441, 24.581], [0.626, 1.838, 20.966], [2.411, 5.148, 24.213], [7.66, 2.563, 23.115], [0.707, 7.284, 20.932], [4.25, 7.506, 21.083], [0.661, 2.562, 23.114], [5.911, 3.682, 22.819], [7.259, 10.649, 19.684], [3.54, 3.446, 17.067], [5.893, 3.042, 19.23], [5.914, 1.156, 22.632], [9.411, 5.148, 24.213], [0.659, 1.188, 24.585], [9.338, 2.3, 18.928], [8.512, 10.191, 17.053], [1.723, 8.964, 14.259], [5.458, 5.265, 16.443], [5.052, 7.565, 17.107], [8.979, 5.346, 13.533], [0.33, 1.988, 13.161], [7.574, 7.749, 16.947], [5.795, 7.591, 14.91], [3.812, 8.695, 13.348], [5.739, 9.782, 16.538], [8.899, 1.899, 16.672], [0.646, 2.491, 16.919], [9.699, 9.83, 19.634], [10.283, 8.37, 15.358], [8.722, 7.394, 12.772], [4.258, 2.229, 11.162], [4.96, 3.56, 15.644], [1.307, 8.738, 17.669], [8.2, 8.832, 15.102], [2.712, 7.694, 18.768], [3.962, 2.548, 20.882], [4.772, 3.853, 12.521], [5.269, 6.565, 12.527], [8.835, 0.678, 14.417]]}, "run_times": ["melt and quench of 2 cells with the learned potential PET-MAD, 64 runs (168 atoms): 4,283 to 6,099 s each on 4 vCPUs (AMD EPYC).", "r²SCAN relaxation, 128 runs (168 atoms): 510 to 3,477 s each on 16 vCPUs (AMD EPYC, Intel Xeon).", "HSE06 single point, 4 runs (168 atoms): 760 to 1,526 s each on 16 vCPUs (AMD EPYC, Intel Xeon)."]}